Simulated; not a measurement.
{"formula": "ScAu", "space_group": "Pm-3m", "property": "relaxed structure and ground state", "method": {"name": "optB86b-vdW", "program": "VASP 6.6.1", "in_general": "The crystal is relaxed with density functional theory in VASP, a plane-wave PAW code, using optB86b-vdW, a nonlocal van der Waals functional, with spin. DFT starts from a learned potential's guess (PET-MAD or PET-OMat) where that lies near the starting structure, and from the starting structure too where the guess goes far. A few collinear magnetic orders are tried wherever a moment survives, and the relaxation keeps the starting symmetry unless such an order lowers it. All this is at 0 K, for perfectly ordered crystals, without zero-point energy, spin–orbit coupling or a Hubbard U. VASP gives the energies, forces and stresses, and our own optimiser moves the atoms and the cell, with the stress corrected for the finite cutoff."}, "structure": {"cell": {"a": 3.373}, "sites": [["Sc", "1a", 0, 0, 0], ["Au", "1b", 0.5, 0.5, 0.5]], "relaxed_in": "optB86b-vdW", "starting_structure": "a measured one from the Crystallography Open Database", "before_relaxation": {"space_group": "Pm-3m", "cell": {"a": 3.37}, "sites": [["Sc", "1a", 0, 0, 0], ["Au", "1b", 0.5, 0.5, 0.5]]}}, "values": {"volume_Å3_per_atom": 19.19, "density_g_per_cm3": 10.47, "formation_energy_eV_per_atom": -0.846, "band_gap_eV": 0.0, "magnetic_order": "none"}, "measured": ["Measured at an unlisted temperature: a = 3.370 Å (Transactions of the Metallurgical Society of AIME 224, 1082, 1962; COD 1510291). The relaxed volume is 0.3% larger."], "notes_on_the_results": {"notes": ["Relaxed ScAu: space group Pm-3m, 2 atoms in the primitive cell, 19.19 Å³ per atom, 10.47 g/cm³", "Neighbours: Sc has 8 Au at 2.92 Å and 6 Sc at 3.37 Å. Au has 8 Sc at 2.92 Å and 6 Au at 3.37 Å.", "Formation energy: −0.846 eV per atom, from hcp Sc (space group P6_3/mmc) and fcc Au (space group Fm-3m).", "Magnetism: no moments. No lower state came from starting with parallel or opposed spins.", "Band gap (optB86b-vdW): none, so it is a metal. The density of states at the Fermi level, averaged over about 0.1 eV, is 0.74 per eV per atom."]}, "run_times": {"this_calculation": ["VASP, optB86b-vdW single point, 7 runs (light settings): from 11 s (2 atoms, 11×11×11 k-mesh) to 57 s (4 atoms, 512 k-points, spin-polarised) on 16 vCPUs, summing to 3.7 min.", "The learned potential PET-OMat, finite-difference Hessian to precondition DFT's relaxation, 2 runs (2 atoms): 9 to 10 s each on 4 vCPUs (AMD EPYC).", "VASP, optB86b-vdW relaxation, 2 runs (2 atoms, 3 steps): 37 s (2,916 k-points) and 47 s (1,372 k-points) on 16 vCPUs (AMD EPYC).", "VASP, optB86b-vdW single point with band energies (2 atoms, 1,024 k-points, bands at 118 k-points): 24 s on 16 vCPUs (AMD EPYC).", "Together these used 89 vCPU-minutes."]}}